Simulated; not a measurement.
{"material": "amorphous In₈₅Si₈Ga₇ oxide", "family": "amorphous oxide semiconductors", "design": {"base": "In", "second": "Si", "second_percent": 8, "third": "Ga", "third_percent": 7, "fourth": null, "fourth_percent": 0}, "nominal_atomic_percent": {"Ga": 2.76, "In": 33.46, "O": 60.63, "Si": 3.15}, "method": "One cell of this glass, which learned potentials quenched from the melt and DFT then relaxed. One cell's values scatter about the glass's. Springs kept the hot anions from pairing. So fast a quench leaves more disorder than a real glass has, and the composition may really crystallise or unmix. VASP then calculated the cells in r²SCAN+rVV10 at one k-point, without spin. A cell counts as relaxed if no force is over 0.15 eV/Å. A learned potential proposes how the ions follow a strain or a field, and directions in which it slides are pinned. That can leave one cell's modulus a fifth too high. The moduli are Voigt's averages, an upper bound. Neighbours are counted within 1.32 times the cation's usual distance to its three nearest anions, and their means are over the cations. The mean bond length averages each kind of bond's median. The formation energy is from the elements' crystals and molecules, whose runs had their own cutoff and k-meshes, with no correction. The electrons' responses are plain r²SCAN's. ε∞ is from our DFT code, by perturbation theory on a 3×3×3 mesh, with the cells as VASP had relaxed them. The ions' part of κ is VASP's, with Born charges from a finite field at one k-point. The spectrum is VASP's, of independent electrons on a 3×3×3 mesh, with the empty bands raised by HSE06's shift. Tauc's line is fitted where α is 30,000 to 200,000 per cm, and no gap is given where it ends well below the cells' lowest transitions. The index is at 633 nm, from our DFT code's ε∞, with that spectrum's dispersion.", "check_against_measurements": {"summary": "Against measurements on dense films and bulk glasses of oxides and oxynitrides, this method's mean error, and its root-mean-square error in a change, were: density 1% low and 5% (45 cases); Young's modulus 18% low and 21% (29 cases); index 1% high and 3% (34 cases); dielectric constant κ 3% low and 37% (76 cases); Tauc gap 13% low and 23% (31 cases, and 1 with no value). Over amorphous materials of all sorts, they were 1% high and 2% for 50 bond lengths, and 1% high and 13% for 53 coordination numbers. No formation energy or thermal conductivity was compared. Those cases had ε∞ from VASP's finite field at one k-point, so the index and κ with our DFT code's ε∞ haven't been compared with measurements.", "properties": {"density": {"bar": "met", "least_change_taken_as_resolved": "12%"}, "Young's modulus": {"bar": "missed, with an error in a change of 21% (23% among films), against a bar of 11% and 64% for predicting no change", "least_change_taken_as_resolved": "26%"}, "refractive index": {"bar": "missed, with an error in a change of 4.1% among films, against a bar of 3.5% and 19% for predicting no change", "least_change_taken_as_resolved": "7%"}, "dielectric constant κ": {"bar": "missed, with an error in a change of 37% (45% among films), against a bar of 15% and 90% for predicting no change", "least_change_taken_as_resolved": "57%"}, "mean bond length": {"bar": "missed, with an error in a change of 2.7% among films, against a bar of 2% and 22% for predicting no change", "least_change_taken_as_resolved": "4%"}, "mean coordination number": {"bar": "missed, with an error in a change of 13% (15% among films), against a bar of 10% and 69% for predicting no change", "least_change_taken_as_resolved": "17%"}}}, "atoms_in_the_cell": {"Ga": 3, "In": 33, "O": 60, "Si": 3}, "density_g_per_cm3": 6.696, "youngs_modulus_gpa": 123.341, "mean_coordination": 5.641, "mean_bond_length_angstrom": 2.127, "formation_energy_ev_per_atom": -1.925, "static_dielectric_constant": 15.131, "refractive_index": 2.16, "bulk_modulus_gpa": 135.1, "shear_modulus_gpa": 45.755, "electronic_dielectric_constant": 4.388, "hse06_gap_between_levels_at_gamma_ev": 1.975, "failures": [], "structure_from_the_learned_potential": {"cubic_cell_side_angstrom": 10.793, "positions_angstrom": {"Ga": [[7.244, 9.13, 0.699], [3.783, 2.227, 0.936], [6.826, 10.016, 8.419]], "In": [[7.377, 4.368, 4.176], [8.674, 3.873, 9.956], [7.544, 0.47, 4.039], [4.792, 3.487, 9.337], [2.228, 7.564, 1.568], [0.968, 2.844, 9.23], [2.62, 4.75, 3.495], [7.012, 1.221, 0.871], [6.687, 2.621, 7.031], [7.916, 8.19, 5.089], [2.391, 8.253, 4.796], [1.333, 0.237, 0.699], [9.3, 0.571, 8.818], [9.766, 7.35, 9.933], [5.128, 6.031, 6.23], [2.615, 3.756, 6.509], [10.754, 9.851, 5.985], [2.86, 6.059, 9.571], [0.56, 6.164, 7.305], [5.358, 7.56, 3.303], [4.577, 10.44, 2.734], [1.158, 9.371, 8.922], [9.836, 2.714, 2.668], [8.369, 6.425, 1.807], [3.116, 0.768, 7.887], [6.309, 6.254, 9.463], [4.492, 9.373, 10.051], [10.492, 6.144, 4.302], [5.197, 9.889, 5.942], [1.707, 1.03, 3.89], [4.816, 2.2, 4.465], [10.226, 2.713, 6.318], [9.942, 9.512, 2.5]], "O": [[5.529, 10.1, 0.896], [9.077, 9.914, 4.613], [7.369, 1.021, 8.099], [0.844, 9.053, 1.113], [8.028, 10.514, 2.06], [1.937, 9.971, 7.079], [3.529, 8.633, 2.889], [4.314, 2.543, 7.491], [2.933, 0.921, 1.925], [6.559, 4.769, 2.232], [7.686, 10.503, 10.132], [6.968, 6.189, 7.414], [6.576, 6.49, 4.647], [0.472, 4.681, 5.801], [1.591, 6.66, 3.442], [3.713, 0.261, 4.664], [6.342, 8.372, 9.611], [4.298, 7.98, 5.584], [2.732, 10.512, 9.825], [2.865, 2.792, 10.208], [8.111, 5.871, 10.503], [8.204, 2.427, 3.978], [0.372, 0.78, 9.754], [4.531, 5.647, 8.338], [9.48, 5.721, 8.277], [9.061, 6.576, 5.898], [2.844, 2.872, 4.499], [8.558, 2.616, 0.841], [8.352, 4.078, 6.356], [6.185, 9.431, 4.046], [6.805, 3.843, 8.848], [4.098, 3.604, 2.127], [0.124, 2.195, 4.467], [10.79, 3.993, 10.666], [0.66, 7.717, 5.906], [5.801, 1.367, 2.798], [9.745, 2.802, 8.475], [9.91, 9.138, 8.615], [3.397, 7.759, 10.609], [3.263, 5.421, 5.48], [2.119, 5.549, 0.676], [9.157, 4.897, 3.194], [8.95, 8.374, 0.728], [1.565, 2.14, 7.295], [1.044, 7.25, 9.089], [4.178, 5.997, 2.532], [5.752, 3.87, 5.447], [10.479, 6.269, 1.038], [6.595, 7.591, 1.645], [1.824, 4.726, 8.298], [6.181, 1.054, 5.615], [9.895, 0.689, 6.815], [1.08, 9.813, 4.167], [0.069, 0.812, 2.235], [4.99, 5.113, 0.066], [7.016, 9.13, 6.782], [5.318, 2.011, 10.76], [0.851, 4.076, 2.361], [4.875, 10.286, 8.091], [9.267, 7.633, 3.383]], "Si": [[8.418, 5.597, 7.02], [5.058, 4.89, 1.685], [0.632, 4.959, 0.995]]}}, "structure_relaxed_by_dft": {"cubic_cell_side_angstrom": 10.774, "positions_angstrom": {"Ga": [[7.231, 9.116, 0.695], [3.78, 2.215, 0.933], [6.82, 9.987, 8.404]], "In": [[7.367, 4.364, 4.173], [8.656, 3.871, 9.936], [7.53, 0.471, 4.033], [4.782, 3.478, 9.316], [2.22, 7.552, 1.562], [0.964, 2.838, 9.207], [2.612, 4.741, 3.493], [7.005, 1.222, 0.876], [6.678, 2.614, 7.017], [7.899, 8.175, 5.072], [2.388, 8.238, 4.79], [1.331, 0.247, 0.695], [9.28, 0.575, 8.804], [9.747, 7.338, 9.912], [5.118, 6.018, 6.219], [2.611, 3.753, 6.495], [10.728, 9.817, 5.983], [2.856, 6.051, 9.554], [0.564, 6.149, 7.297], [5.35, 7.546, 3.293], [4.564, 10.421, 2.731], [1.153, 9.356, 8.915], [9.822, 2.712, 2.663], [8.355, 6.412, 1.802], [3.109, 0.766, 7.86], [6.295, 6.249, 9.453], [4.482, 9.363, 10.029], [10.478, 6.134, 4.296], [5.188, 9.875, 5.934], [1.7, 1.024, 3.889], [4.804, 2.206, 4.457], [10.202, 2.703, 6.301], [9.929, 9.495, 2.495]], "O": [[5.51, 10.084, 0.896], [9.059, 9.899, 4.611], [7.366, 1.005, 8.055], [0.844, 9.042, 1.098], [8.015, 10.492, 2.061], [1.94, 9.938, 7.07], [3.517, 8.615, 2.886], [4.309, 2.535, 7.468], [2.925, 0.912, 1.932], [6.551, 4.76, 2.227], [7.68, 10.501, 10.123], [6.951, 6.183, 7.405], [6.565, 6.473, 4.634], [0.476, 4.666, 5.789], [1.585, 6.651, 3.432], [3.697, 0.25, 4.669], [6.337, 8.363, 9.597], [4.284, 7.966, 5.601], [2.732, 10.509, 9.811], [2.858, 2.786, 10.187], [8.094, 5.859, 10.488], [8.189, 2.426, 3.978], [0.371, 0.779, 9.732], [4.517, 5.634, 8.316], [9.464, 5.709, 8.267], [9.047, 6.567, 5.886], [2.833, 2.863, 4.492], [8.543, 2.621, 0.847], [8.335, 4.073, 6.34], [6.172, 9.412, 4.035], [6.796, 3.835, 8.83], [4.091, 3.593, 2.13], [0.12, 2.188, 4.456], [10.768, 3.982, 10.648], [0.659, 7.702, 5.901], [5.785, 1.373, 2.79], [9.721, 2.801, 8.455], [9.881, 9.12, 8.593], [3.404, 7.745, 10.593], [3.254, 5.423, 5.461], [2.126, 5.534, 0.675], [9.145, 4.887, 3.187], [8.943, 8.362, 0.726], [1.564, 2.132, 7.276], [1.043, 7.239, 9.082], [4.169, 5.989, 2.53], [5.736, 3.874, 5.442], [10.467, 6.262, 1.036], [6.58, 7.571, 1.636], [1.823, 4.712, 8.287], [6.164, 1.053, 5.602], [9.9, 0.684, 6.809], [1.068, 9.789, 4.155], [0.064, 0.814, 2.223], [4.978, 5.099, 0.062], [7.002, 9.095, 6.766], [5.319, 2.007, 10.733], [0.855, 4.063, 2.36], [4.864, 10.27, 8.074], [9.247, 7.621, 3.376]], "Si": [[8.401, 5.59, 7.01], [5.045, 4.88, 1.682], [0.636, 4.948, 0.994]]}}, "run_times": ["r²SCAN response to a field in our DFT code, 4 runs (99 atoms): 26 to 31 s each on one H100."]}